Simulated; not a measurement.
{"formula": "ZnAl2Te3Se", "space_group": "P1", "property": "Seebeck coefficient against doping and temperature", "of": {"carriers": "holes"}, "method": {"name": "Boltzmann equation at a constant relaxation time, on HSE06's bands with spin–orbit coupling, as our own script fitted them to its levels and r²SCAN's", "program": "The DFT code and BoltzTraP2 26.3.1", "known_error": "In our only tests with gaps over 1 eV in r²SCAN, on three oxides and TiCoSb, whose gaps reach 2.2 eV, it fell short of all 14 measured coefficients, typically by a third."}, "notes": ["BoltzTraP2 interpolated the bands from 593 k-points that symmetry leaves distinct, and misses further points near the edges by about 2 meV.", "Each mass is that of one parabolic band with as many holes and the same conductivity or Seebeck coefficient.", "The values without an axis are for grains of all orientations side by side. In so low a symmetry the axes are the conductivity's principal ones, which are found anew at each doping and temperature.", "While one sign of carrier conducts, the coefficient depends on how the relaxation time changes with energy, and not on its length. The second set of values has scattering in proportion to the density of states, which in doped crystals missed measurements by more, nearly always falling short, and sometimes had the wrong sign.", "Doping only moves the Fermi level in the static crystal's bands, which is crude at 10²¹ per cm³. Phonon drag and polarons are left out, and whether the crystal can be so doped or so heated isn't calculated.", "The remaining notes are on the crystal's structure and ground state.", "The gap in r²SCAN+rVV10 is typically 20 to 30% too narrow, by our tests.", "With spin–orbit coupling a gap in r²SCAN+rVV10 is usually too narrow, so it needn't be nearer the real one than the gap without."], "caution": "Some of these results are doubtful; see the notes after them.", "structure": {"cell": {"a": 5.896, "b": 5.9, "c": 7.099, "alpha": 114.45, "beta": 113.51, "gamma": 90.85}, "sites": [["Zn", "1a", 0, 0, 0], ["Al", "1a", 0.247, 0.719, 0.4838], ["Al", "1a", 0.4812, 0.4803, 0.0031], ["Te", "1a", 0.0933, 0.5858, 0.7297], ["Te", "1a", 0.6203, 0.1213, 0.7288], ["Te", "1a", 0.8624, 0.8787, 0.2656], ["Se", "1a", 0.3747, 0.3641, 0.2517]], "relaxed_in": "r²SCAN+rVV10", "starting_structure": "a calculated one from the Open Quantum Materials Database"}, "values": {"net_doping_per_cm3": [1e+18, 1e+19, 1e+20, 1e+21], "seebeck_coefficient_microvolt_per_K": {"300 K": [436, 249, 117, 60], "600 K": [588, 393, 222, 105], "900 K": [677, 480, 292, 135]}, "seebeck_coefficient_with_scattering_by_density_of_states_microvolt_per_K": {"300 K": [347, 162, 37, 14], "600 K": [469, 274, 107, 31], "900 K": [550, 354, 170, 52]}, "seebeck_coefficient_by_axis_microvolt_per_K": {"best conducting": {"300 K": [431, 243, 108, 61], "600 K": [577, 382, 212, 104], "900 K": [667, 470, 284, 131]}, "second": {"300 K": [437, 250, 122, 58], "600 K": [592, 397, 226, 105], "900 K": [681, 484, 296, 138]}, "third": {"300 K": [471, 284, 151, 60], "600 K": [632, 436, 256, 108], "900 K": [705, 508, 315, 141]}}, "conductivity_over_relaxation_time_1e18_per_ohm_m_s": {"300 K": [0.053, 0.5, 3.9, 30], "600 K": [0.039, 0.38, 3.5, 28], "900 K": [0.032, 0.32, 3.0, 25]}, "conductivity_over_relaxation_time_by_axis_1e18_per_ohm_m_s": {"best conducting": {"300 K": [0.09, 0.85, 6.3, 43], "600 K": [0.062, 0.61, 5.4, 41], "900 K": [0.048, 0.48, 4.6, 37]}, "second": {"300 K": [0.056, 0.53, 4.2, 33], "600 K": [0.042, 0.42, 3.9, 31], "900 K": [0.035, 0.35, 3.4, 29]}, "third": {"300 K": [0.012, 0.11, 1.1, 13], "600 K": [0.012, 0.12, 1.2, 12], "900 K": [0.012, 0.12, 1.2, 11]}}, "fermi_level_below_the_valence_band_top_eV": {"300 K": [-0.06, 0.0, 0.09, 0.27], "600 K": [-0.21, -0.08, 0.05, 0.25], "900 K": [-0.38, -0.2, -0.02, 0.22]}, "conductivity_mass_in_electron_masses": {"300 K": [0.54, 0.56, 0.73, 0.95], "600 K": [0.73, 0.74, 0.81, 1.0], "900 K": [0.88, 0.89, 0.92, 1.1]}, "seebeck_mass_in_electron_masses": {"300 K": [0.64, 0.67, 0.94, 2.0], "600 K": [1.0, 1.1, 1.3, 1.9], "900 K": [1.4, 1.4, 1.5, 1.8]}, "highest_power_factor_over_relaxation_time_1e10_W_per_m_K2_s": {"300 K": 11, "600 K": 31, "900 K": 47}, "doping_at_that_power_factor_per_cm3": {"300 K": 1e+21, "600 K": 9e+20, "900 K": 9e+20}, "seebeck_coefficient_at_that_power_factor_microvolt_per_K": {"300 K": 60, "600 K": 110, "900 K": 145}, "with_a_coefficient_of_at_least_100_microvolt_per_K": {"highest_power_factor_over_relaxation_time_1e10_W_per_m_K2_s": {"300 K": 6.4}, "doping_at_that_power_factor_per_cm3": {"300 K": 2e+20}, "seebeck_coefficient_at_that_power_factor_microvolt_per_K": {"300 K": 100}}, "gap_of_these_bands_eV": 2.23}, "ground_state": {"method": "r²SCAN+rVV10", "program": "dft", "energy_above_hull_meV_per_atom": 13, "magnetic_order": "none"}, "notes_on_the_results": {"notes": ["The bands are r²SCAN's, corrected by a fit to HSE06's own levels at 50 k-points. Near the edges the fit misses a point that is left out of it by about 4 meV, on average.", "The bands have a gap of 2.23 eV, against a gap of 1.88 eV in r²SCAN with spin–orbit coupling.", "Within 0.3 eV of their top, the valence bands have maxima at Γ (one valley), at Γ (one valley, 0.14 eV lower) and at the zone-boundary point k = (0.5, 0.5, −0.5) (one valley, 0.29 eV lower). Here k is in the reciprocal axes of the conventional cell. Valleys with a barrier of under 15 meV between them count as one.", "The highest power factor is sought among the dopings of 10¹⁷ to 10²¹ per cm³ that give the coefficient the carriers' own sign, and leave the Fermi level within 0.5 eV of the gap. At 300 K it is still rising at one of those limits. At 300 K its coefficient is under 100 μV/K in size, so the carriers' own conduction of heat would leave a poor thermoelectric."]}, "run_times": {"this_property": ["r²SCAN single point (7 atoms, 4×4×4 k-mesh): 17 s on 4 vCPUs (AMD EPYC).", "r²SCAN single point (7 atoms, 240 k-points): 16 s on 16 vCPUs (AMD EPYC).", "r²SCAN single point with band energies (7 atoms, 4×4×4 k-mesh, bands at 196 k-points): 27 s on 16 vCPUs (AMD EPYC).", "r²SCAN single point with band energies (7 atoms, 4×4×4 k-mesh, bands at 44 k-points): 28 s on 4 vCPUs (AMD EPYC).", "r²SCAN+SOC single point with band energies, 7 runs (7 atoms, 4×4×4 k-mesh): from 21 s (bands at 11 k-points) to 36 s (bands at 152 k-points) on 16 vCPUs, summing to 3.3 min.", "Gaussian-process model of a hybrid's correction to the bands, 3 runs: 2 to 4 s each on 4 vCPUs (AMD EPYC), summing to 9 s.", "HSE06+SOC single point with band energies, 2 runs (7 atoms, 3×3×3 k-mesh, light settings): 1.9 min (bands at 20 k-points) and 2.3 min (bands at 16 k-points) on 16 vCPUs.", "BoltzTraP2, band interpolation and Boltzmann transport (7 atoms, 16 bands, 593 irreducible k-points): 17 s on 4 vCPUs (AMD EPYC).", "BoltzTraP2, band interpolation and search for valleys (7 atoms, 16 bands, 593 irreducible k-points): 11 s on 4 vCPUs (AMD EPYC).", "Together these used 2.3 vCPU-hours."]}}